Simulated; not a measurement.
{"formula": "Au2PdSn", "space_group": "F-43m", "property": "relaxed structure and formation energy", "method": {"name": "r²SCAN", "program": "dft", "known_error": "On alloys and other crystals with few anions or none in our tests, it missed measured formation enthalpies by 0.05 eV per atom and volumes by 1.5% on average. Its competing phases and elements may have used any of our builds. Put on one zero, their energies agreed within 0.13 meV per atom in nine of ten, but about one magnetic run in fifty ended in another state."}, "notes": ["A learned potential took the relaxation's first steps, and DFT finished it. No distortion of lower symmetry was looked for, except any that an order of spins or orbitals brings, so the crystal may be unstable against one.", "The values with spin–orbit coupling rest on a further run, with no atom moved. All the others leave it out.", "The hull is built from a list of measured and predicted phases of these elements, in the same method. Most of those were relaxed by a learned potential and then loosely by DFT, which in a few left the potential's cell as it was.", "In our tests the cohesive energies of 22 transition metals missed by 0.4 eV per atom on average, and a compound carries its elements' errors in proportion.", "The states at the Fermi level are averaged over about 0.1 eV.", "A label such as Au1 counts that element's sites, in the structure's order.", "The formation energy is relative to fcc Au, fcc Pd (ferromagnetic in r²SCAN, unlike the real metal; the moments lower that metal by about 10 meV per Pd atom) and grey Sn.", "Our list of phases has no other structure of this formula, so none was compared.", "r²SCAN puts grey tin, the reference for Sn, about 0.1 eV per atom too far below white tin, the metal (against the real difference in Mehl et al., arXiv:2010.07168). So a metal's formation energy can be about 0.1 eV too high for each Sn atom, as our fit to measured intermetallics also finds, with a wide scatter. That changes its energy above the hull only where elemental Sn is a competing phase."], "values": {"formation_energy_eV_per_atom": -0.148, "energy_above_hull_meV_per_atom": 103, "cohesive_energy_eV_per_atom": 3.7, "band_gap_eV": 0.0, "states_at_fermi_level_per_eV_per_atom": 0.39, "unenhanced_sommerfeld_coefficient_mJ_per_K2_per_mol_of_atoms": 0.92, "density_g_per_cm3": 14.3, "volume_Å3_per_atom": 17.98, "magnetic_order": "none", "formation_energy_with_spin_orbit_eV_per_atom": -0.143, "band_gap_with_spin_orbit_eV": 0.0, "states_at_fermi_level_with_spin_orbit_per_eV_per_atom": 0.41, "dimensions_of_bonding": 3, "is_polar": false, "nearest_neighbours_Å": {"Au–Pd": 2.86, "Au–Sn": 2.86}, "neighbours": {"Au1": "4 Sn at 2.86 Å, 4 Au at 2.86 Å and 6 Pd at 3.30 Å", "Au2": "4 Pd at 2.86 Å, 4 Au at 2.86 Å and 6 Sn at 3.30 Å", "Pd": "10 Au (4 at 2.86 and 6 at 3.30 Å) and 4 Sn at 2.86 Å", "Sn": "10 Au (4 at 2.86 and 6 at 3.30 Å) and 4 Pd at 2.86 Å"}, "lowest_mixture_of_other_formulas": [{"formula": "PdSn", "space_group": "Pnma", "share_of_atoms": 0.5, "formation_energy_eV_per_atom": -0.503, "structure_is_from": "the Materials Project"}, {"formula": "Au", "share_of_atoms": 0.5}], "energy_above_that_mixture_meV_per_atom": 103}, "structure": {"cell": {"a": 6.601}, "sites": [["Au", "4a", 0, 0, 0], ["Au", "4c", 0.25, 0.25, 0.25], ["Pd", "4b", 0.5, 0.5, 0.5], ["Sn", "4d", 0.75, 0.75, 0.75]], "relaxed_in": "r²SCAN", "before_relaxation": {"source": "a calculated one from the Open Quantum Materials Database", "space_group": "F-43m", "cell": {"a": 6.655}, "sites": [["Au", "4a", 0, 0, 0], ["Au", "4c", 0.25, 0.25, 0.25], ["Pd", "4b", 0.5, 0.5, 0.5], ["Sn", "4d", 0.75, 0.75, 0.75]]}}, "notes_on_the_results": {"notes": ["No lower state came from starting with parallel spins."]}, "run_times": {"relaxation_and_ground_state": ["The learned potential PET-MAD, first guess at the structure, which DFT may not use (4 atoms): 14 s on 4 vCPUs (AMD EPYC).", "r²SCAN single point, 4 runs (4 atoms): from 3 s (432 k-points, light settings) to 10 s (5×5×5 k-mesh, spin-polarised) on 4 vCPUs (Intel Xeon), summing to 27 s.", "r²SCAN relaxation, 2 runs (4 atoms): 7 s (8×8×8 k-mesh, 5 steps) and 18 s (14×14×14 k-mesh, 4 steps) on 4 vCPUs (Intel Xeon).", "r²SCAN single point with band energies (4 atoms, 9×9×9 k-mesh, bands at 108 k-points): 8 s on 4 vCPUs (Intel Xeon).", "r²SCAN single point with density of states (4 atoms, 12×12×12 k-mesh): 8 s on 4 vCPUs (Intel Xeon).", "r²SCAN+SOC single point with density of states (4 atoms, 12×12×12 k-mesh): 12 s on 16 vCPUs (Intel Xeon).", "Together these used 8.7 vCPU-minutes."]}}